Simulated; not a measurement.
{"formula": "TiVIr2", "space_group": "Amm2", "property": "magnetic ground state among collinear orders", "method": {"name": "r²SCAN", "program": "dft", "known_error": "On metals of V to Ni other than oxides and halides in our tests, it told rightly whether a magnet has a net moment or is an antiferromagnet in 82 of 96, made strong magnets' net moments 14% too large on average, and gave moments to 13 of 22 that have no magnetic order. Its competing phases and elements may have used any of our builds. Put on one zero, their energies agreed within 0.13 meV per atom in nine of ten, but about one magnetic run in fifty ended in another state."}, "notes": ["The moments are spins alone, and a site's is that within a sphere whose radius is about 0.4 of its atom's shortest bond.", "The values with spin–orbit coupling rest on a further run, with no atom moved and the spins started along c. All the others leave it out.", "Plain r²SCAN's moments in the antiferromagnetic metals that we tested were about right where the measured ones are large, but 1 to 2 μB too high where those are about 2 μB or less. Plain r²SCAN also gives moments, small or large, to many metals that have no magnetic order."], "caution": "Some of these results are doubtful; see the notes after them.", "structure": {"cell": {"a": 2.87, "b": 6.809, "c": 5.842}, "sites": [["Ti", "2a", 0, 0, 0], ["V", "2a", 0, 0, 0.4344], ["Ir", "4e", 0.5, 0.2196, 0.7185]], "relaxed_in": "r²SCAN", "starting_structure": "a calculated one from the Open Quantum Materials Database"}, "values": {"magnetic_order": "antiferromagnetic", "kind_of_order_is_decided_in_this_method": true, "net_moment_μB_per_formula_unit": 0.0, "site_moments_μB": {"Ti": [0.24, -0.24], "V": [1.07, -1.07], "Ir": [0.03, -0.03]}, "with_spin_orbit": {"sizes_of_spin_moments_μB": {"Ti": 0.24, "V": 1.07}}, "without_it_on_the_same_k_points": {"sizes_of_spin_moments_μB": {"Ti": 0.24, "V": 1.08}}, "list_of_orders": [{"order": "the ground state's order (spins opposed in none of the V–V pairs at 2.87 Å and all at 4.49 Å)", "energy_meV_per_magnetic_atom": -38}, {"order": "spins opposed in none of the V–V pairs at 2.87 Å and half at 4.49 Å", "energy_meV_per_magnetic_atom": -23}, {"order": "spins opposed in half of the V–V pairs at 2.87 Å and all at 4.49 Å", "energy_meV_per_magnetic_atom": -15.7}, {"order": "spins opposed in half of the V–V pairs at 2.87 Å and half at 4.49 Å", "energy_meV_per_magnetic_atom": -4.6}, {"order": "parallel spins", "energy_meV_per_magnetic_atom": 0}, {"order": "spins opposed in all of the V–V pairs at 2.87 Å and none at 4.49 Å (0.8 μB on V)", "energy_meV_per_magnetic_atom": 9.3}]}, "ground_state": {"method": "r²SCAN", "program": "dft", "energy_above_hull_meV_per_atom": 10}, "notes_on_the_results": {"notes": ["By their coarse meshes of k-points, the list's energies can be several meV off.", "Spins are parallel out to 2.87 Å, and opposed in all of the V–V pairs at 4.49 Å and in all at 5.33 Å. The spins form alternating (010) layers, 3.4 Å apart.", "This is the lowest state found from ten collinear starts. The list's distances and energies, per V, are from rougher runs with fewer k-points, on the structure relaxed from parallel spins. With the two compared states relaxed and with the full k-points, this state lies 40 meV per V below parallel spins. The list leaves out further states, from +2.1 up."]}}